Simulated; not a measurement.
{"formula": "BaY2O4", "space_group": "Pnma", "property": "core-level binding energy in X-ray photoemission", "of": {"line": "Y 3d5/2"}, "method": {"name": "HSE06 without the valence electrons' spin–orbit coupling, with a core electron taken out of one atom in a supercell of 84 atoms, and the valence electrons relaxed (ΔSCF)", "program": "dft", "known_error": "In our tests without moments, this calculation in HSE06 put 15 measured lines of elements past Ti too low by 0.4 to 2.8 eV, so only differences between one element's crystals should be set against measurements."}, "notes": ["The hole leaves the supercell charged. The DFT code adds 0.46 eV for its periodic images, with the electrons' permittivity of 4.0 to 4.1 that it gives in r²SCAN.", "Counted from the valence band's top, an energy tells as much of that top as of the atom's charge, and a spectrum that is counted from the Fermi level would lie higher.", "The sites of Y are numbered as the structure lists them, and a value without a site is the mean over its atoms.", "The energies are the calculation's own, with no measured line to set their scale. In the supercell, the DFT code's search for a lower state of the electrons was off. Satellites, vibrations and surfaces are left out.", "The remaining notes are on the crystal's structure and ground state.", "The gap in r²SCAN is typically 20 to 30% too narrow, by our tests."], "caution": "The crystal's structure or ground state is in some doubt; see the notes after the results.", "values": {"binding_energy_from_the_valence_band_top_eV": 152.96, "binding_energy_from_the_valence_band_top_by_site_eV": {"Y1": 153.05, "Y2": 152.87}, "counted_from": "the valence band's top"}, "structure": {"cell": {"a": 10.412, "b": 3.455, "c": 12.127}, "sites": [["Ba", "4c", 0.2468, 0.25, 0.1491], ["Y", "4c", 0.0735, 0.25, 0.3889], ["Y", "4c", 0.078, 0.25, 0.8911], ["O", "4c", 0.0709, 0.25, 0.5742], ["O", "4c", 0.2906, 0.25, 0.8405], ["O", "4c", 0.384, 0.25, 0.5183], ["O", "4c", 0.4813, 0.25, 0.283]], "relaxed_in": "r²SCAN", "starting_structure": "a calculated one from the Materials Project"}, "ground_state": {"method": "r²SCAN", "program": "dft", "energy_above_hull_meV_per_atom": 0, "magnetic_order": "none"}, "notes_on_the_results": {"notes": ["The same calculation in plain r²SCAN gives a mean of 154.97 eV. Part of that difference is the core's own, and alike in all of the element's crystals.", "The remaining notes are on the crystal's structure and ground state.", "Learned potentials relaxed some other structures of this formula and put them higher, and DFT didn't calculate them, so one may still be lower."]}, "run_times": {"this_property": ["HSE06 single point (28 atoms, 12 k-points): 23 s on 16 vCPUs (AMD EPYC).", "r²SCAN DFPT permittivity and Born charges with their ground state (28 atoms, 24 k-points, 24-point k-mesh for the density and further k-points of its own for the field's response): 86 s on 4 vCPUs (Intel Xeon 6975P-C).", "pydefect, image-charge correction: 2 s on 4 vCPUs (AMD EPYC).", "HSE06 ΔSCF core-level binding energy from a ground state and a spin-polarised core-hole run, 2 runs (84 atoms, 4 k-points): 30 to 32 min each on 32 vCPUs (Intel Xeon).", "r²SCAN single point (28 atoms, 12 k-points): 8 s on 4 vCPUs (AMD EPYC).", "r²SCAN ΔSCF core-level binding energy from a ground state and a spin-polarised core-hole run, 2 runs (84 atoms, 4 k-points): 73 to 78 s each on 16 vCPUs (AMD EPYC).", "Together these used 34 vCPU-hours."]}}